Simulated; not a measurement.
{"property": "core-level binding energies and their shifts (XPS)", "surface": "bare monoclinic ZrO₂(-111)", "species": "SiH4 (silane), after a reaction on the surface. It is split into SiH3 (bonded to the surface's O) and H (bonded to the surface's Zr). Within the adsorbate 1 Si–H bond opened.", "structure_from": "r²SCAN+rVV10 in our DFT code relaxed it, after a search with a learned potential. That search was for the whole adsorbate and met this product on the way, so other products may lie lower, and the barrier to it wasn't calculated. In that functional it lies at -0.81 eV from the clean slab and the free adsorbate.", "series": ["Core levels of the products of the adsorption of the hydrides of Si, P, S and Cl on bare monoclinic ZrO₂(-111), changing the element", "Core levels of the products of the adsorption of the chlorosilanes on bare monoclinic ZrO₂(-111), changing the number of Cl", "Core levels of the products of the adsorption of the methylsilanes on bare monoclinic ZrO₂(-111), changing the number of methyl groups", "Core levels of the products of the adsorption of the dimethylaminosilanes on bare monoclinic ZrO₂(-111), changing the number of amino groups", "Core levels of the products of the adsorption of SiHx on bare monoclinic ZrO₂(-111), changing the number of H", "Core levels of the products of the adsorption of the compounds SiX4 on bare monoclinic ZrO₂(-111), changing the ligands", "Core levels of the products of the adsorption of the compounds MH4 on bare monoclinic ZrO₂(-111), changing the central atom M", "Core levels of the products of the adsorption of SiH4 on bare oxides, changing the oxide", "Core levels of the products of the adsorption of SiH4 on monoclinic ZrO₂(-111), changing how the surface is ended"], "slab": "The slab was cut from the bulk crystal, with 3 trilayers, of which the lowest is held. Its back is bare and relaxed. Here its cell has 72 O, 36 Zr, Si and 4 H in all, on 1.33 nm², which makes 0.75 of the added species per nm².", "definition": "A binding energy is the energy that takes one electron out of that atom's core shell, with the other electrons relaxed and the nuclei held, as in the main line of an X-ray photoelectron spectrum (XPS). It counts from the clean face's vacuum level, with the substrate's own lines held where they are on the clean face, as spectra are aligned in practice. A measured spectrum counts from the sample's Fermi level, and so lies several eV lower, so it's the distances between the lines here, the substrate's included, that compare with one. A shift is this line less the other, so that a positive one is a higher binding energy. Its initial-state part is the change in the depth of the shell's Kohn–Sham level without a hole, and its final-state part is the rest, which is negative where the hole is better screened. Satellites, multiplets and vibrations are left out.", "method": "Plane-wave PAW DFT in VASP 6.6.1, in r²SCAN, HSE06 and PBEsol, all on that one structure, with a cutoff of 450 eV, real-space projectors, Gaussian smearing of 0.05 eV, the Γ point, and the Coulomb kernel cut off across the vacuum. The PAW files are O, Zr_sv, Si_GW and H. Each energy is the difference of two self-consistent total energies, with and without the hole (ΔSCF). The hole is spherical and has no spin, and the rest of the core is frozen. The runs have no spin. The electron leaves the slab. Our own classical correction turns the thin slab, with a hole in every cell, into a thick solid with one hole. It treats the hole as a charge in a layered dielectric (after Komsa and Pasquarello, Phys. Rev. Lett. 110, 095505, 2013), whose permittivity is the slab's own answer to a field in r²SCAN. With a hole the bands' fillings are held, with few or no empty bands, so VASP's warnings of too few bands and of their order are expected. The energy is minimised until a step gains under 3 meV, or for at most 16 steps (twice, if those still gain over 30), in PBEsol from the ground state's orbitals, and then in each other functional from the last one's. That aims at the state which grows out of the ground state, though where the hole pulls an empty level down, electrons can drift into it. Charges are Bader's, from critic2, and count the hole's own. They're only a rough guide to a shift, since a hole makes its atom's basin swell, and the border between two atoms of one element moves easily. So a species' gain of Bader electrons overstates what the hole draws from the slab, most of all where its atom is bonded to the surface. A bond here is a distance within about 0.4 Å of the sum of two covalent radii. For H that is 0.3 Å, so a line's fragment may be named without an H that bridges to the surface.", "scale": "The calculation gives only differences, so each functional is made to match one measured line of each element, which no shift depends on: Si 2p3/2 at 107.1 eV in SiH4 gas (our estimate from the 107.3 eV that Ozaki et al., 2016 give for Si 2p, which we take for the doublet's centre); O 1s at 539.9 eV in H2O gas (as given by Ozaki et al., 2016); Zr 3d5/2 at 178.8 eV from the Fermi level in zirconium (as given by the X-Ray Data Booklet), with HSE06 made to match r²SCAN on ZrCl4 gas instead. ", "known_errors": "Our lab check was on OH, water and small molecules on oxides, half of them on TiO₂. r²SCAN missed 14 measured shifts between two lines of one element in one sample by 0.30 eV on average, or 11% of their mean size (HSE06 by 0.31 eV and PBEsol by 0.29 eV), and by 1.1 at most, and had the right sign in 14 of the 14 of 0.2 eV or more. It missed 4 distances between lines of unlike elements by 0.34 eV on average, or 0.16% (HSE06 by 0.26 eV and PBEsol by 0.53 eV), and by 0.5 at most. That met our own marks. It had no case like this one, with such a species on this sort of substrate, so these values' errors may be larger. A transition metal's own line in a compound is less sure: r²SCAN missed 6 measured shifts of Ti, Cr, Fe and Co between gases by 0.45 eV on average, or 18% (HSE06 by 0.30 eV). The scale of Zr is set in a metallic crystal, and carries over to other materials less well. On such scales r²SCAN's binding energies of gases were off from measurements by -0.1 to +0.1 eV for Sn, -1.2 to -0.3 eV for Ti, -1.1 to -0.3 eV for Cr, +0.3 to +0.4 eV for Fe and +0.2 to +0.9 eV for Co (at most 0.3%), and no other element was tested. A distance between such a line and another element's has that error too, and shifts between like compounds should be surer. On the molecules by which we chose the PAW files, r²SCAN's shifts differed on average from those of all-electron PySCF, whose whole core relaxes, by 0.18 eV for Si (7%; 6 molecules; 0.11 eV in the final-state part alone), 0.03 eV for O (2%; 8 molecules; 0.05 eV in the final-state part alone) and 0.05 eV for Zr (2%; 4 molecules; 0.05 eV in the final-state part alone). In tests on a few insulators and semiconductors, a line moved by 0.03 eV on average and 0.16 at most with the holes twice as far apart, at the same coverage (21 holes, in PBEsol); by 0.03 eV on average and 0.10 at most with a thicker slab (9 holes, in PBEsol); by 0.01 eV on average and 0.08 at most with a finer k-mesh (15 holes, in PBEsol); by 0.03 eV on average and 0.13 at most with a cutoff of 600 eV and exact projectors (9 holes, in r²SCAN). Between our thin slabs of one compound, the distance of the substrate's own lines from each other varies by up to about 0.4 eV (0.7 in SrTiO₃). No shift of a surface species from a free molecule was checked against measurements, and such a one also has the error of the face's vacuum level. The lines are for this coverage, and include the field of the species in the other cells. In three PBEsol tests outside metals, a quarter of the coverage moved a line by 0.14 to 0.37 eV, or 14 to 27% of the species' change to the vacuum level. A line also depends on its structure: bonds 0.02 Å shorter moved one molecule's Hf 4f by 0.22 eV.", "substrate": {"about": "Its own lines are of a hole on one atom near the clean slab's middle, which is only 4 Å under its outermost atoms, moved by their initial-state shifts to the mean of that element's atoms there.", "binding_energy_eV": {"Zr 3d5/2": {"r²SCAN": 186.73, "HSE06": 186.76, "PBEsol": 186.43}, "O 1s": {"r²SCAN": 535.15, "HSE06": 535.18, "PBEsol": 535.34}}, "standard_deviation_of_those_atoms'_levels_in_r²SCAN_eV": {"Zr": 0.09, "O": 0.29}, "electronic_permittivity_in_the_slab's_middle_in_r²SCAN": 4.9, "change_of_the_vacuum_level_from_the_clean_face's_in_r²SCAN_eV": 0.33}, "lines": [{"line": "Si 2p3/2", "atom": "Si1", "which_is": "Si in SiH3, bonded to 3 H, and to O of the surface", "atoms_like_it_with_itself": 1, "bond_lengths_ang": {"H": [1.48, 1.49, 1.5], "surface O": [1.65]}, "height_over_the_clean_face's_outermost_heavy_atom_ang": 1.6, "binding_energy_eV": {"r²SCAN": 105.71, "HSE06": 105.76, "PBEsol": 105.64}, "shifts": [{"from": "free SiH4's Si bonded to 4 H", "eV": {"r²SCAN": -1.39, "HSE06": -1.34, "PBEsol": -1.46}, "initial-state_part_in_r²SCAN_eV": 0.14, "final-state_part_in_r²SCAN_eV": -1.53}], "in_r²SCAN": {"bader_charge_without_and_with_the_hole_e": [2.77, 2.17], "species'_gain_of_bader_electrons_with_the_hole": 0.33, "correction_for_the_hole's_images_already_included_eV": 2.55}}, {"line": "O 1s", "atom": "O2", "which_is": "surface O bonded to 2 Zr, and to Si of the species", "atoms_like_it_with_itself": 1, "bond_lengths_ang": {"Zr": [2.12, 2.25], "species Si": [1.65]}, "height_over_the_clean_face's_outermost_heavy_atom_ang": 0.1, "binding_energy_eV": {"r²SCAN": 535.67, "HSE06": 535.65, "PBEsol": 535.79}, "shifts": [{"from": "the substrate's own line", "eV": {"r²SCAN": 0.52, "HSE06": 0.47, "PBEsol": 0.45}, "initial-state_part_in_r²SCAN_eV": -0.21, "final-state_part_in_r²SCAN_eV": 0.73}], "in_r²SCAN": {"bader_charge_without_and_with_the_hole_e": [-1.5, -0.9], "correction_for_the_hole's_images_already_included_eV": 2.33}}, {"line": "Zr 3d5/2", "atom": "Zr3", "which_is": "surface Zr bonded to H and 6 O", "atoms_like_it_with_itself": 1, "bond_lengths_ang": {"H": [1.89], "O": [2.09, 2.16, 2.18, 2.19, 2.25, 2.35]}, "height_over_the_clean_face's_outermost_heavy_atom_ang": -0.8, "binding_energy_eV": {"r²SCAN": 186.2, "HSE06": 186.15, "PBEsol": 185.92}, "shifts": [{"from": "the substrate's own line", "eV": {"r²SCAN": -0.53, "HSE06": -0.61, "PBEsol": -0.51}, "initial-state_part_in_r²SCAN_eV": -0.58, "final-state_part_in_r²SCAN_eV": 0.05}], "in_r²SCAN": {"bader_charge_without_and_with_the_hole_e": [2.55, 2.55], "correction_for_the_hole's_images_already_included_eV": 2.23}}], "agreement_of_the_functionals": {"shifts_whose_sign_they_agree_on": 3, "shifts_whose_sign_they_disagree_on": 0, "their_mean_span": "0.10 eV, or 12% of the shifts' mean size"}, "clean_face's_top_atoms'_binding_energies_in_r²SCAN_eV": ["O bonded to 2 Zr, 0.0 Å deep: 534.21", "Zr bonded to 6 O, 1.4 Å deep: 186.75", "O bonded to 3 Zr, 0.4 Å deep: 534.88", "Zr bonded to 7 O, 1.4 Å deep: 186.50", "O bonded to 4 Zr, 2.1 Å deep: 535.05", "O bonded to 3 Zr, 0.9 Å deep: 534.73", "O bonded to 3 Zr, 2.5 Å deep: 534.99"], "structure": {"about": "In Å, with z along the outward normal. The atoms with lines are numbered, and the rest of the species and the slab's nearest atoms follow.", "cell_ang": [[11.97, 0.0, 0.0], [-4.981, 11.115, 0.0], [0.0, 0.0, 22.0]], "atoms": ["Si1 0.00 0.00 0.00", "O2 0.20 0.69 -1.49", "Zr3 -1.58 1.72 -2.39", "H -1.20 -0.88 0.08", "H 1.18 -0.90 0.18", "H 0.02 1.00 1.09", "H -1.92 1.52 -0.55", "O -0.19 3.27 -2.50", "Zr 1.21 -0.17 -3.13", "O -0.53 0.73 -4.00", "O -2.65 3.60 -2.07", "O -3.35 1.72 -3.69", "O -2.69 -0.35 -2.21", "O -0.03 -1.77 -2.65", "O 3.03 -0.19 -2.05", "O 2.17 1.81 -3.54", "Zr -2.10 -2.33 -2.73", "Zr -1.43 5.10 -2.74", "Zr -4.57 0.11 -3.01", "Zr -4.53 3.63 -3.01"]}, "run_times": ["the ground state of a slab in VASP, in PBEsol and then r²SCAN and then HSE06, with its answer to a field (113 atoms): 3,634 s on 16 vCPUs (AMD EPYC).", "a core hole of a slab in VASP, in PBEsol and then r²SCAN and then HSE06, 3 runs (113 atoms): 1,268 to 1,723 s each on 16 vCPUs (AMD EPYC, Intel Xeon)."]}